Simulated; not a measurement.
{"series": "Capture at the (0/-1) level of defects on a site of Zr in zircon, ZrSiO₄", "what_changes": "the atom that is put in", "about": "These values are gathered from the members' own records, and the series may have further members that aren't given here. A pair of members is compared in the methods that have both. The methods disagree on it if two put it in opposite orders, each by more than any stated margin, and it's otherwise too close to tell if one is within that margin. Signs are counted likewise. A percentage is null where the mean size is within the margin. Agreement between methods doesn't show that they're right.", "quantities": [{"quantity": "the level above the valence band, in eV", "methods_and_checks": ["DFT, in supercells of 120 to 224 sites, with the screened hybrid HSE06, r²SCAN with 1/ε∞ of exact exchange (DD-r²SCAN), the middle-range hybrid HISS and plain r²SCAN. Each has its own band edges and its own curves, along the line between the two charges' minima. A small v is a vacancy. HSE06's levels passed their lab check, missing 55 measured ones, mostly in Si, Ge and GaN, by 0.13 eV on average (10% of the gap), while HISS's and r²SCAN's failed it. HSE06's differences within a host missed by 0.14 eV, nearly their own mean size, its only three in oxides were about 0.4 eV too shallow, and no gate oxide or silicon nitride was checked."], "members": [{"member": "Y_Zr", "HSE06": 0.3, "DD-r²SCAN": 0.9}, {"member": "La_Zr", "HSE06": 0.5, "DD-r²SCAN": 1.1}], "agreement": {"margin": 0.03, "all methods": {"on_each_member's_sign": {"agree": 2, "disagree": 0}, "on_each_pair's_order": {"agree": 1, "disagree": 0}}, "DD-r²SCAN against HSE06": {"on_each_member's_sign": {"agree": 2, "disagree": 0}, "on_each_pair's_order": {"agree": 1, "disagree": 0}, "mean_difference": 0.6, "mean_absolute_difference_as_percent_of_the_mean_size": 150.0, "mean_absolute_difference_in_changes_between_members_as_percent_of_their_mean_size": 0.0}}}, {"quantity": "the mean of the two charges' relaxation energies, in eV", "methods_and_checks": ["DFT, in supercells of 120 to 224 sites, with the screened hybrid HSE06, r²SCAN with 1/ε∞ of exact exchange (DD-r²SCAN), the middle-range hybrid HISS and plain r²SCAN. Each has its own band edges and its own curves, along the line between the two charges' minima. A small v is a vacancy. These missed their lab check: 20 in HSE06, mostly in GaN, were too large by 0.17 eV on average (53% of their mean), as an offset and not a factor, though changes within a host were good to 28%."], "members": [{"member": "Y_Zr", "note": "HSE06's, DD-r²SCAN's and HISS's rest on an extended curve.", "DD-r²SCAN": 1.54}, {"member": "La_Zr", "note": "HSE06's rests on an extended curve."}]}, {"quantity": "the classical barrier to capturing an electron, in eV, where the level is in the gap and the curves give one under 2.5", "methods_and_checks": ["DFT, in supercells of 120 to 224 sites, with the screened hybrid HSE06, r²SCAN with 1/ε∞ of exact exchange (DD-r²SCAN), the middle-range hybrid HISS and plain r²SCAN. Each has its own band edges and its own curves, along the line between the two charges' minima. A small v is a vacancy. These missed their lab check: half of 16 in HSE06 were 0.12 to 2.3 eV where the measured activation energy is under 0.09, so a high one doesn't show that the real capture is slow."], "members": [{"member": "Y_Zr"}, {"member": "La_Zr"}]}, {"quantity": "the classical barrier to capturing a hole, in eV, where the level is in the gap and the curves give one under 2.5", "methods_and_checks": ["DFT, in supercells of 120 to 224 sites, with the screened hybrid HSE06, r²SCAN with 1/ε∞ of exact exchange (DD-r²SCAN), the middle-range hybrid HISS and plain r²SCAN. Each has its own band edges and its own curves, along the line between the two charges' minima. A small v is a vacancy. These missed their lab check: half of 16 in HSE06 were 0.12 to 2.3 eV where the measured activation energy is under 0.09, so a high one doesn't show that the real capture is slow."], "members": [{"member": "Y_Zr", "note": "HSE06's, DD-r²SCAN's and HISS's rest on an extended curve.", "DD-r²SCAN": 0.04}, {"member": "La_Zr", "note": "HSE06's, DD-r²SCAN's and HISS's rest on an extended curve.", "DD-r²SCAN": 0.02}]}]}